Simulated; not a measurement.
{"formula": "Ca2Ga3Si", "space_group": "Cm", "property": "electric field gradients and quadrupole couplings", "method": {"name": "r²SCAN", "program": "dft", "known_error": "In our tests on 74 crystals, 83 quadrupole couplings of various elements lay typically 10% from the measured ones, and within 25% four times in five, though small ones can be far off."}, "notes": ["The gradients are for atoms at rest. Vzz is the tensor's principal value of largest size. A coupling is the size of eQVzz/h, for the isotope's tabulated quadrupole moment Q (Stone, IAEA, INDC(NDS)-0833, 2021). A site's number counts its element's sites in the structure's order."], "caution": "Some of these results are doubtful; see the notes after them.", "structure": {"cell": {"a": 10.808, "b": 4.27, "c": 7.074, "beta": 130.17}, "sites": [["Ca", "2a", 0, 0, 0], ["Ca", "2a", 0.1255, 0, 0.6194], ["Ga", "2a", 0.3903, 0, 0.2201], ["Ga", "2a", 0.7184, 0, 0.0158], ["Ga", "2a", 0.7322, 0, 0.4029], ["Si", "2a", 0.4104, 0, 0.609]], "relaxed_in": "r²SCAN", "starting_structure": "a calculated one from the Alexandria database"}, "values": {"sites": {"Ca1": {"Vzz_1e21_V_per_m2": 0.72, "asymmetry": 0.02, "isotope": "43Ca", "quadrupole_coupling_size_MHz": 0.713, "highest_NQR_line_MHz": 0.153}, "Ca2": {"Vzz_1e21_V_per_m2": -0.54, "asymmetry": 0.93, "isotope": "43Ca", "quadrupole_coupling_size_MHz": 0.537, "highest_NQR_line_MHz": 0.104}, "Ga1": {"Vzz_1e21_V_per_m2": 5.33, "asymmetry": 0.36, "Vzz_axis": "at 73° to its shortest bond (to Ga)", "isotope": "69Ga", "quadrupole_coupling_size_MHz": 22.0, "highest_NQR_line_MHz": 11.2}, "Ga2": {"Vzz_1e21_V_per_m2": 4.27, "asymmetry": 0.26, "Vzz_axis": "towards a neighbouring Si", "isotope": "69Ga", "quadrupole_coupling_size_MHz": 17.7, "highest_NQR_line_MHz": 8.93}, "Ga3": {"Vzz_1e21_V_per_m2": -3.4, "asymmetry": 0.9, "Vzz_axis": "at 71° to its shortest bond (to Si)", "isotope": "69Ga", "quadrupole_coupling_size_MHz": 14.1, "highest_NQR_line_MHz": 7.92}, "Si": {"Vzz_1e21_V_per_m2": 2.04, "asymmetry": 0.62}}}, "ground_state": {"method": "r²SCAN", "program": "dft", "energy_above_hull_meV_per_atom": 89, "magnetic_order": "none"}, "notes_on_the_results": {"notes": ["By Löwdin's projections, Ga1's p orbital along the axis of Vzz holds 0.67 electrons, and the two across it 0.77 each on average; Ga2's p orbital along the axis of Vzz holds 0.72 electrons, and the two across it 0.84 each on average; Ga3's p orbital along the axis of Vzz holds 0.78 electrons, and the two across it 0.71 each on average. These counts move charge from anions to cations, so they compare only between sites with like neighbours, and to about 0.03 electron. In our tests an imbalance of under 0.2 electron followed the gradient poorly.", "At Ca1, Ca2 and Si, a coarser mesh of k-points may change the gradient by up to a quarter, or by 0.04 × 10²¹ V/m² where it is small.", "Where the asymmetry is near 1, Vzz's sign and axis say little.", "The remaining notes are on the crystal's structure and ground state.", "Another structure of this formula, one from Alexandria in space group Pmm2, lies 89 meV per atom below the crystal."]}, "run_times": {"this_property": ["r²SCAN single point with electric field gradients, 2 runs (6 atoms): 14 s (1,512 k-points) and 21 s (3,200 k-points) on 16 vCPUs (AMD EPYC).", "r²SCAN single point (6 atoms, 720 k-points): 53 s on 4 vCPUs (Intel Xeon).", "Together these used 13 vCPU-minutes."]}}